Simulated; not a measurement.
{"formula": "K2AgVCl6", "space_group": "I4/m", "property": "band gap", "method": {"name": "HSE06, without phonons or spin–orbit coupling", "program": "dft", "known_error": "In our tests on 44 magnetic insulators of 3d metals, HSE06 missed the measured gap, mostly an edge of absorption, by 0.7 eV on average, and was usually too wide."}, "notes": ["Whether the gap is direct is judged in the zone of the magnetic cell, which is twice as large as the crystal's primitive cell and folds its bands.", "Excitations within a partly filled d shell can absorb light far below this gap.", "The remaining notes are on the crystal's structure and ground state.", "r²SCAN+U+rVV10 can choose the wrong magnetic order, or give one to a crystal that really has none."], "structure": {"cell": {"a": 6.87, "c": 10.406}, "sites": [["K", "4d", 0, 0.5, 0.25], ["Ag", "2a", 0, 0, 0], ["V", "2b", 0, 0, 0.5], ["Cl", "4e", 0, 0, 0.2646], ["Cl", "8h", 0.2012, 0.3279, 0]], "relaxed_in": "r²SCAN+U+rVV10 (U = 1 eV on V)", "starting_structure": "a calculated one from the Alexandria database"}, "values": {"band_gap_eV": 2.9, "gap_type": "direct", "least_direct_gap_eV": 2.9, "sizes_of_the_largest_moments_within_atomic_spheres_μB": {"V": 1.75}}, "ground_state": {"method": "r²SCAN+U+rVV10", "program": "dft", "energy_above_hull_meV_per_atom": 4, "band_gap_eV": 1.53, "magnetic_order": "antiferromagnetic"}, "notes_on_the_results": {"notes": ["The remaining notes are on the crystal's structure and ground state.", "The crystal's relaxation began in space group P-1 with 10 atoms in the primitive cell, and ended within 0.03 Å of the higher symmetry of space group I4/m."]}, "run_times": {"this_property": ["HSE06 single point with band energies (20 atoms, 18 k-points, bands at 6 k-points, spin-polarised): 2.5 min on 16 vCPUs (Intel Xeon)."]}}